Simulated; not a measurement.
{"formula": "RaEuHfSnO6", "space_group": "F-43m", "property": "effective masses", "method": {"name": "r²SCAN without spin–orbit coupling or phonons, as the bare bands' conductivity masses, averaged over each edge's carriers at 300 K", "program": "The DFT code and BoltzTraP2 26.3.1"}, "notes": ["The distance to the next band is the least at one k-point, among the states within 0.1 eV of the edge.", "A density-of-states mass is that of one band with both spins which would hold as many carriers.", "Spin–orbit coupling on its heavy atoms can change the masses markedly.", "The moments are held in their order, which a real crystal may have lost at 300 K. Another order, even of nearly the same energy, can halve or double a heavy mass.", "r²SCAN puts europium's filled 4f states too high, so the holes here may be theirs where a real crystal's aren't.", "The remaining notes are on the crystal's structure and ground state.", "Nearly all the compounds of Ra from which the hull is built are copies of like elements' compounds, so a missing competing phase is likelier than usual.", "r²SCAN can make the volume of a compound of divalent Eu 5% too small.", "Going by its formulas, the lowest mixture of competing phases holds more trivalent Eu than the crystal does. r²SCAN binds that ion too weakly, and so puts the crystal too low against that mixture, by up to about 50 meV per atom.", "r²SCAN puts europium's filled 4f states too high, so the real gap may be much wider than r²SCAN's.", "With spin–orbit coupling a gap in r²SCAN is usually too narrow, so it needn't be nearer the real one than the gap without.", "r²SCAN can choose the wrong magnetic order, or give one to a crystal that really has none."], "caution": "Some of these results are doubtful; see the notes after them.", "structure": {"cell": {"a": 8.286}, "sites": [["Ra", "4a", 0, 0, 0], ["Eu", "4b", 0.5, 0.5, 0.5], ["Hf", "4c", 0.25, 0.25, 0.25], ["Sn", "4d", 0.75, 0.75, 0.75], ["O", "24g", 0.5007, 0.25, 0.25]], "relaxed_in": "r²SCAN", "starting_structure": "a guess, made by putting other elements into another crystal's structure, with its cell estimated from like compounds, by learned potentials and a fit to DFT's volumes"}, "values": {"electron_mass_mₑ": 0.34, "electron_density_of_states_mass_mₑ": 0.21, "effective_density_of_conduction_states_at_300_K_per_cm3": 2.5e+18, "conduction_bottom_at": "Γ", "distance_to_the_next_conduction_band_of_its_spin_eV": 0.71, "distance_to_the_conduction_bottom_of_the_other_spin_eV": 0.16, "hole_mass_mₑ": 29, "hole_density_of_states_mass_mₑ": 27, "effective_density_of_valence_states_at_300_K_per_cm3": 3.6e+21, "valence_top_at": "Γ", "distance_to_the_next_valence_band_of_its_spin_eV": 0.0, "distance_to_the_valence_top_of_the_other_spin_eV": "over 3"}, "ground_state": {"method": "r²SCAN", "program": "dft", "energy_above_hull_meV_per_atom": 63, "magnetic_order": "ferromagnetic"}, "notes_on_the_results": {"notes": ["Holes, whose edge lies at Γ: 29.0 mₑ in all directions. Their density-of-states mass, that of one band with both spins which would hold as many carriers as all their valleys do, is 27.3 mₑ. Three bands of one spin meet at the edge, to within 5 meV. The other spin's edge lies about 3.53 eV lower.", "The gap of these bands, 1.05 eV, is well under HSE06's, 3.13, so their edges may be other states than the real ones, or have other shapes."], "on_the_method": {"known_error": "We have no test on magnets or on bands as narrow as its holes', whose masses depend strongly on the functional, and whose real carriers often hop as small polarons."}}, "run_times": {"this_property": ["r²SCAN single point with band energies, 4 runs (10 atoms, 8×8×8 k-mesh, spin-polarised): from 57 s (bands at 1 k-point) to 67 s (bands at 21 k-points) on 4 vCPUs (Intel Xeon), summing to 4.2 min.", "r²SCAN single point with band energies, 3 runs (10 atoms, 8×8×8 k-mesh, spin-polarised): from 28 s (bands at 60 k-points) to 86 s (bands at 320 k-points) on 16 vCPUs (Intel Xeon), summing to 3.2 min.", "BoltzTraP2, band interpolation and Boltzmann transport (10 atoms, 9 bands, 83 irreducible k-points): 12 s on 4 vCPUs (AMD EPYC).", "Together these used 68 vCPU-minutes."]}}